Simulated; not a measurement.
{"formula": "YPd2Ga", "space_group": "P6_3/mmc", "property": "relaxed structure and formation energy", "method": {"name": "r²SCAN", "program": "dft", "known_error": "On alloys and other crystals with few anions or none in our tests, it missed measured formation enthalpies by 0.05 eV per atom and volumes by 1.5% on average. Its competing phases and elements may have used any of our builds. Put on one zero, their energies agreed within 0.13 meV per atom in nine of ten, but about one magnetic run in fifty ended in another state."}, "notes": ["A learned potential took the relaxation's first steps, and DFT finished it. No distortion of lower symmetry was looked for, except any that an order of spins or orbitals brings, so the crystal may be unstable against one.", "The hull is built from a list of measured and predicted phases of these elements, in the same method. Most of those were relaxed by a learned potential and then loosely by DFT, which in a few left the potential's cell as it was.", "In our tests the cohesive energies of 22 transition metals missed by 0.4 eV per atom on average, and a compound carries its elements' errors in proportion.", "The states at the Fermi level are averaged over about 0.1 eV.", "The formation energy is relative to hcp Y (ferromagnetic in r²SCAN, unlike the real metal; the moments lower that metal by about 40 meV per Y atom), fcc Pd (ferromagnetic in r²SCAN, unlike the real metal; the moments lower that metal by about 10 meV per Pd atom) and α-Ga."], "values": {"formation_energy_eV_per_atom": -0.916, "energy_above_hull_meV_per_atom": 5, "cohesive_energy_eV_per_atom": 4.71, "band_gap_eV": 0.0, "states_at_fermi_level_per_eV_per_atom": 0.53, "unenhanced_sommerfeld_coefficient_mJ_per_K2_per_mol_of_atoms": 1.25, "density_g_per_cm3": 8.29, "volume_Å3_per_atom": 18.61, "magnetic_order": "none", "dimensions_of_bonding": 3, "is_polar": false, "nearest_neighbours_Å": {"Pd–Ga": 2.62, "Y–Pd": 2.95}, "neighbours": {"Y": "8 Pd (6 at 2.95 and 2 at 2.97 Å) and 6 Ga at 3.38 Å", "Pd": "3 Ga at 2.62 Å, 4 Pd (3 at 2.90 and 1 at 3.08 Å) and 4 Y (3 at 2.95 and 1 at 2.97 Å)", "Ga": "6 Pd at 2.62 Å and 6 Y at 3.38 Å [distorted icosahedron]"}, "lowest_mixture_of_other_formulas": [{"formula": "Y3Pd7Ga4", "space_group": "C2/m", "share_of_atoms": 0.525, "formation_energy_eV_per_atom": -0.887, "structure_is_from": "Alexandria"}, {"formula": "YPdGa", "space_group": "Pnma", "share_of_atoms": 0.263, "formation_energy_eV_per_atom": -0.944, "structure_is_from": "the Materials Project"}, {"formula": "Y4Pd12Ga", "space_group": "Im-3m", "share_of_atoms": 0.212, "formation_energy_eV_per_atom": -0.91, "structure_is_from": "Alexandria"}], "energy_above_that_mixture_meV_per_atom": -9}, "structure": {"cell": {"a": 4.363, "c": 9.033}, "sites": [["Y", "2c", "1/3", "2/3", 0.25], ["Pd", "4f", "1/3", "2/3", 0.5792], ["Ga", "2a", 0, 0, 0]], "relaxed_in": "r²SCAN", "before_relaxation": {"source": "a calculated one from the Alexandria database", "space_group": "P6_3/mmc", "cell": {"a": 4.408, "c": 9.042}, "sites": [["Y", "2c", "1/3", "2/3", 0.25], ["Pd", "4f", "1/3", "2/3", 0.5802], ["Ga", "2a", 0, 0, 0]]}}, "notes_on_the_results": {"notes": ["The crystal lies 5 meV per atom above another structure of this formula, one from the Materials Project in space group Pnma. That structure has a formation energy of −0.921 eV per atom and 18.2 Å³ per atom, and is listed with 16 atoms in its primitive cell. On its own mesh of k-points, that structure's gap is zero in r²SCAN. The Materials Project or the COD lists a sample in that space group.", "The relaxed crystal is itself among the listed phases, one built by analogy with a form of YPd₂Al.", "No lower state came from starting with parallel or opposed spins."]}, "run_times": {"relaxation_and_ground_state": ["The learned potential PET-MAD, first guess at the structure, which DFT may not use (8 atoms): 17 s on 4 vCPUs (AMD EPYC).", "r²SCAN single point, 8 runs: from 6 s (8 atoms, 256 k-points, light settings) to 21 s (16 atoms, 128 k-points, spin-polarised, light settings) on 4 vCPUs (AMD EPYC), summing to 89 s.", "r²SCAN single point, 2 runs (16 atoms, 128 k-points, spin-polarised, light settings): 14 s each on 16 vCPUs (AMD EPYC).", "r²SCAN relaxation (8 atoms, 324 k-points, 4 steps): 13 s on 4 vCPUs (AMD EPYC).", "r²SCAN relaxation (8 atoms, 864 k-points, 4 steps): 7 s on 16 vCPUs (AMD EPYC).", "r²SCAN single point with band energies (8 atoms, 405 k-points, bands at 147 k-points): 17 s on 4 vCPUs (AMD EPYC).", "Together these used 18 vCPU-minutes."]}}